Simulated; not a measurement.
{"formula": "NiRhZnIn", "space_group": "Pmmm", "property": "relaxed structure and formation energy", "method": {"name": "r²SCAN", "program": "our DFT code", "known_error": "On alloys and other crystals with few anions or none in our tests, it missed measured formation enthalpies by 0.05 eV per atom and volumes by 1.5% on average. Its competing phases and elements may have used any of our builds. Put on one zero, their energies agreed within 0.13 meV per atom in nine of ten, but about one magnetic run in fifty ended in another state."}, "notes": ["A learned potential took the relaxation's first steps, and DFT finished it. No distortion of lower symmetry was looked for, except any that an order of spins or orbitals brings, so the crystal may be unstable against one.", "The hull is built from a list of measured and predicted phases of these elements, in the same method. Most of those were relaxed by a learned potential and then loosely by DFT, which in a few left the potential's cell as it was.", "In our tests the cohesive energies of 22 transition metals missed by 0.4 eV per atom on average, and a compound carries its elements' errors in proportion.", "The states at the Fermi level are averaged over about 0.1 eV.", "Our list of phases has no other structure of this formula, so none was compared."], "structure": {"cell": {"a": 3.377, "b": 4.053, "c": 4.163}, "sites": [["Ni", "1a", 0, 0, 0], ["Rh", "1g", 0, 0.5, 0.5], ["Zn", "1d", 0.5, 0, 0.5], ["In", "1f", 0.5, 0.5, 0]], "relaxed_in": "r²SCAN", "before_relaxation": {"source": "a calculated one from the Alexandria database", "space_group": "Pmmm", "cell": {"a": 3.437, "b": 4.102, "c": 4.202}, "sites": [["Ni", "1a", 0, 0, 0], ["Rh", "1g", 0, 0.5, 0.5], ["Zn", "1d", 0.5, 0, 0.5], ["In", "1f", 0.5, 0.5, 0]]}}, "values": {"formation_energy_eV_per_atom": -0.32, "energy_above_hull_meV_per_atom": 65, "cohesive_energy_eV_per_atom": 3.81, "band_gap_eV": 0.0, "states_at_fermi_level_per_eV_per_atom": 0.25, "unenhanced_sommerfeld_coefficient_mJ_per_K2_per_mol_of_atoms": 0.58, "density_g_per_cm3": 9.96, "volume_Å3_per_atom": 14.24, "magnetic_order": "none", "dimensions_of_bonding": 3, "is_polar": false, "nearest_neighbours_Å": {"Ni–In": 2.64, "Rh–Zn": 2.64}, "neighbours": {"Ni": "4 In at 2.64 Å, 4 Zn at 2.68 Å and 4 Rh at 2.91 Å [cuboctahedron]", "Rh": "4 Zn at 2.64 Å, 4 In at 2.68 Å and 4 Ni at 2.91 Å [cuboctahedron]", "Zn": "4 Rh at 2.64 Å, 4 Ni at 2.68 Å and 4 In at 2.91 Å [cuboctahedron]", "In": "4 Ni at 2.64 Å, 4 Rh at 2.68 Å and 4 Zn at 2.91 Å [cuboctahedron]"}, "shortest_distances_of_other_pairs_Å": {"Ni–Ni": 3.38, "Rh–Rh": 3.38, "Zn–Zn": 3.38, "In–In": 3.38}, "lowest_mixture_of_other_formulas": [{"formula": "RhIn", "space_group": "Pm-3m", "share_of_atoms": 0.5, "formation_energy_eV_per_atom": -0.515, "structure_is_from": "the Materials Project"}, {"formula": "NiZn", "space_group": "P4/mmm", "share_of_atoms": 0.5, "formation_energy_eV_per_atom": -0.254, "structure_is_from": "the Materials Project"}], "energy_above_that_mixture_meV_per_atom": 65}, "repeats": [{"of": "relaxation and ground state", "report": ["VASP relaxed NiRhZnIn again in r²SCAN, from our DFT code's structure but with its own starting spins, with VASP's own PAW files and energies of the elements. Our DFT code's values are in brackets.", "It has space group Pmmm, with a = 3.382 Å (3.377 Å), b = 4.053 Å (4.053 Å), c = 4.161 Å (4.163 Å).", "Formation energy: −0.315 eV per atom (−0.320).", "Volume: 14.26 Å³ per atom (14.24).", "Gap: 0.00 eV (0.00)."], "run_times": {"this_calculation": ["The learned potential PET-OMat, finite-difference Hessian to precondition DFT's relaxation, 2 runs (4 atoms): 8 s each on 4 vCPUs (Intel Xeon)."]}}], "notes_on_the_results": {"notes": ["The formation energy is relative to ferromagnetic fcc Ni, fcc Rh, hcp Zn and tetragonal In.", "No lower state came from starting with parallel or opposed spins.", "Its electrons could fill whole bands, but these overlap the next by at least 1.55 eV."]}, "run_times": {"relaxation_and_ground_state": ["The learned potential PET-OMat, first guess at the structure, which DFT may not use (4 atoms): 8 s on 4 vCPUs (Intel Xeon).", "Our DFT code, r²SCAN single point, 11 runs: from 7 s (4 atoms, 560 k-points, light settings) to 17 s (8 atoms, 294 k-points, spin-polarised, light settings) on 4 vCPUs (AMD EPYC), summing to 2.1 min.", "Our DFT code, r²SCAN relaxation (4 atoms, 672 k-points, 6 steps): 16 s on 4 vCPUs (AMD EPYC).", "Our DFT code, r²SCAN relaxation (4 atoms, 3,696 k-points, 5 steps): 15 s on 16 vCPUs (AMD EPYC).", "Our DFT code, r²SCAN single point with band energies (4 atoms, 784 k-points, bands at 596 k-points): 16 s on 4 vCPUs (AMD EPYC).", "Together these used 15 vCPU-minutes."]}}